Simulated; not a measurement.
{"formula": "C10H8N6Se2Zn", "space_group": "Cmce", "property": "point defect", "of": {"defect": "P on N's site", "site": ["N", "16g", 0.1672, 0.0645, 0.1482]}, "method": {"name": "r²SCAN+rVV10 supercell at one k-point, searched from several starting structures in PBEsol, corrected for its size, and set against HSE06's band edges", "program": "VASP 6.6.1, with our DFT code for the band edges and the permittivity, and pydefect 0.10.1 for the correction"}, "notes": ["Charges from +2 to −2 were calculated, in a supercell of 108 atoms whose images lie 9.4 Å apart. There, at one mean-value k-point, away from Γ, VASP relaxed 14 defect structures with PBEsol, and then, with r²SCAN+rVV10, the best at each charge that the defect held. A relaxation stops, often at its first step in the second functional, once it is predicted to gain under 4 meV more in the first or 8 meV in the second, and that gain is counted. One that runs out of steps may have up to 50 meV left. The size correction (after Kumagai and Oba) uses a static permittivity of 3.9 to 5.6 by axis. Of two sites it is on the one that is lowest at a charge of 0, by 0.70 eV in PBEsol. Its other charges were started only there, and on another site its levels may differ.", "An electron that might trap itself beside it wasn't sought. Only the nearest neighbours are listed, so longer bonds may be left out. HSE06 often makes so wide a gap too narrow, by a few tenths of an eV or, in the widest, by over 2 eV, so levels may lie further from one edge or both than is given, and one just inside the true gap may be missed. The edges' error also passes into the formation energies of charged states, and of those with a shallow or localised carrier.", "The remaining notes are on the crystal's structure and ground state.", "The gap in r²SCAN+rVV10 is typically 20 to 30% too narrow, by our tests."], "caution": "Some of these results are doubtful; see the notes after them.", "structure": {"cell": {"a": 9.405, "b": 15.651, "c": 8.78}, "sites": [["Zn", "4a", 0, 0, 0], ["C", "8e", 0.25, 0.0254, 0.25], ["C", "8e", 0.25, 0.1962, 0.25], ["C", "8f", 0, 0.1194, 0.7293], ["C", "16g", 0.1728, 0.15, 0.1445], ["N", "8f", 0, 0.1021, 0.86], ["N", "16g", 0.1672, 0.0645, 0.1482], ["H", "8e", 0.25, 0.2654, 0.25], ["H", "8e", 0.25, 0.4563, 0.25], ["H", "16g", 0.1129, 0.1814, 0.0553], ["Se", "8f", 0, 0.1435, 0.5339]], "relaxed_in": "r²SCAN+rVV10", "starting_structure": "a measured one from the Crystallography Open Database"}, "values": {"host_band_gap_eV": 3.03, "stable_charges": [0], "transition_levels": [], "formation_energy_with_fermi_level_at_valence_band_top_eV": {"0": 2.58}, "formation_energy_with_fermi_level_in_mid_gap_eV": 2.58, "growth_for_these_energies": {"chemical_potentials_from_elements_at_0_K_eV": {"P": -1.48, "N": -0.14}, "in_equilibrium_with": ["the phases into which the crystal would decompose, in its place", "elemental C", "solid C₃H₆N₆", "solid P₃N₉H₁₂ from the Materials Project"]}}, "ground_state": {"method": "r²SCAN+rVV10", "program": "our DFT code", "energy_above_hull_meV_per_atom": 270, "magnetic_order": "none"}, "notes_on_the_results": {"notes": ["Aligned by the mean electrostatic potential, HSE06's valence-band top lies 0.35 eV below r²SCAN+rVV10's, and its conduction-band bottom 0.45 eV above r²SCAN+rVV10's, whose gap is 2.23 eV with the supercell's settings. Unless it is said below, a deep level stays put while those edges move, so its depth changes by that edge's shift.", "At a charge of 0, it has 2 C at 1.72 Å, where N had 2 C at 1.34 Å, and 2 H atoms have moved 0.6 to 0.8 Å off their sites. At a charge of +1 the defect has the localised hole. It is shared by two Se, which close from 4.40 to 3.14 Å and hold 38% and 35% of its orbital.", "By these energies the crystal can't form from H₂ and N₂ at 1000 K and 1 bar (−0.71 eV for H and −1.03 eV for N), so, of the growths that its competing phases allow, the one that needs the least of those gases is taken, whether or not it is the best. These energies put the crystal 270 meV per atom above its competing phases of other formulas, so it is taken as level with them, which narrows the chemical potentials' range or fixes them.", "The following capture's numbers are only for information, and aren't settled, since the energy of one of its two charges isn't. At a charge of +1 the defect can capture an electron from the conduction-band bottom, which frees 2.38 eV. The atoms then move, by 8.8 amu^½ Å in mass-weighted distance, and give 0.89 eV to phonons, so the emission peaks at 1.49 eV. Of that relaxation, 0.18 eV is the correction for the cell's size, mostly for the ions' polarisation beyond it. The motion and its forces are only those within the cell. By the forces that set off that motion, the phonons' mean energy is 51 meV, and so the Huang–Rhys factor is 17. That makes the band 0.50 eV wide at half its height in the cold, and 0.58 eV at 300 K. The two states' parabolas cross 0.62 eV up, which is the classical barrier to capture without light. Any error in HSE06's gap passes into these energies.", "A hole traps itself beside it by 0.65 eV, and in the perfect crystal by 0.58 eV, so the defect hardly binds it, and the energy and levels at a charge of +1 aren't counted.", "These numbers aren't settled, and are only for information. With the Fermi level at the valence-band top, the formation energy came out at 1.93 eV at a charge of +1. A localised carrier's energy is from an orbital of the distorted cell without it, and moves with its band edge from r²SCAN to HSE06. Counted from the valence-band top, the runs put the level (+1/0) at 0.65 eV.", "No growth is in equilibrium with so unstable a crystal. Its own atoms' chemical potentials are on average 0.27 eV higher than those that are used, and one element's may be many times that, which would shift the formation energies, but not the levels. The supercell's shape and volume were held, and the strain around this P reaches its images, so the formation energies may be too high or too low.", "The remaining notes are on the crystal's structure and ground state.", "Its volume ends 6% smaller and its cell's b ends 6% shorter than in the measured structure from which it began. The calculation leaves out thermal and zero-point expansion."], "on_the_method": {"known_error": "This sort of defect wasn't checked systematically, but donors' levels deeper than 0.1 eV were 0.4 eV from measured ones on average, and anion vacancies' 0.6 eV; formation energies were 0.5 eV off for Schottky and Frenkel pairs, nearly all in halides, and a like calculation of neutral oxygen vacancies was 0.8 eV off."}}, "run_times": {"this_property": ["Our DFT code, r²SCAN single point (54 atoms, 16 k-points): 18 s on 4 vCPUs (AMD EPYC).", "Our DFT code, r²SCAN single point (54 atoms, 72 k-points): 13 s on 16 vCPUs (AMD EPYC).", "Our DFT code, r²SCAN single point with band energies, 3 runs (54 atoms): from 12 s (36 k-points, bands at 4 k-points) to 19 s (16 k-points, bands at 59 k-points) on 16 vCPUs (AMD EPYC), summing to 48 s.", "Our DFT code, HSE06 single point with band energies (54 atoms, 3×3×3 k-mesh, bands at 4 k-points): 4.2 min on 32 vCPUs (AMD EPYC).", "Our DFT code, r²SCAN DFPT Γ-point phonons, permittivity and Born charges with their ground state (54 atoms, 3×3×3 k-mesh, further k-points of its own for the field's response): 2.5 min on 16 vCPUs (AMD EPYC).", "pydefect, finite-size charge corrections, 20 runs: 2 to 10 s each on 4 vCPUs, summing to 77 s.", "Its runs, timed or not, include those on the perfect crystal, and any on an element, but not those behind its hull of competing phases."]}}